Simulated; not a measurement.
{"reaction": "Ti(NMe2)2 → Ti(NMe2) + NMe2", "what": "Loss of NMe2 from bis(dimethylamido)titanium as a radical, in the gas", "ligands": {"NMe2": "dimethylamido"}, "about": "Each species is calculated as one uncharged molecule in vacuum, in its lowest form found, whatever its form in a real solid, liquid or vapour. Molecules are chosen to fill series, and some have never been made.", "series": ["Loss of NMe2 from M(NMe2)2 as a radical, in the gas", "Loss of X from TiX2 as a radical, in the gas", "Loss of NMe2 from Ti(NMe2)ₙ as a radical, in the gas"], "method": {"program": "The DFT code, in Gaussian basis sets, with all electrons and scalar relativity (X2C).", "structures": "Shapes, conformers and spins were searched with the learned potential OrbMol-v2. The lowest few of each spin were then relaxed in PBE0-D3(BJ), which also gave the harmonic vibrations. That used x2c-TZVPPall on C and H, and the energies' basis on other atoms.", "energies": "Single points on those structures, each with a search for lower electronic states, in x2c-TZVPPall (quadruple zeta from K on) with added diffuse functions, and with no counterpoise correction. Open shells are unrestricted, and so is a singlet where that lowers it. Each species has the spin that is lowest in ωB97M-V, which is the main method. ωB97M(2) is a double hybrid. Its second-order term can fail badly for a partly filled d shell, above all in the first row.", "CCSD(T)": "On restricted Hartree–Fock orbitals, in x2c-TZVPPall, plus MP2's change on going to x2c-QZVPPall with added diffuse functions. Hf to Hg instead have cc-pwCVTZ-PP and cc-pwCVQZ-PP, with core potentials. The valence is correlated, with any shells just under it, and the rest is frozen. It isn't extrapolated to a complete basis.", "thermal_terms": "An ideal gas at 1 bar, of rigid rotors with PBE0-D3(BJ)'s unscaled harmonic vibrations. The entropy of modes under about 100 cm⁻¹ is damped by Grimme's formula. Only one conformer counts, so entropies and free energies of floppy molecules are rough. All the methods share these terms, and the spin–orbit shift.", "charges_and_bond_orders": "Intrinsic charges and spin populations come from the DFT code's own form of intrinsic atomic orbitals, and bond orders are Wiberg–Mayer indices in similar orbitals.", "spin_orbit_coupling": "Only degenerate radicals' first-order lowering is counted, from their PBE0 orbitals, or for a free atom from the DFT code's built-in PBE atom."}, "check_against_measurements": "This reaction counts as unchecked, as the check had too few cases like it. On 30 measured transition metals' bond enthalpies (nearly all to F, Cl or methyl, and none of them to Zr or Hf), ωB97M-V is off by a mean of 18 kJ/mol (4.8%), and passes the marks that were set beforehand.", "check_of_the_search": "Of 139 random reactions that were searched again, with 2.5 times the effort and other random starts, 0 of 263 species and 2 of 32 saddles came out over 4 kJ/mol lower. The largest fall in a barrier was 41 kJ/mol (13%). The reaction enthalpies moved by a mean of 0.1 kJ/mol (0.04%). That leaves out 1 whose repeat hadn't ended.", "doubts": ["Some of these results are doubtful; see the notes after them."], "products_less_reactants": {"enthalpy_at_298_K_kJ_per_mol": {"ωB97M-V": 336.0, "PBE0-D3(BJ)": 333.1, "r²SCAN-D4": 337.0, "ωB97M(2)": 351.0, "CCSD(T)": 366.3}, "agreement": "The 5 values agree on its sign. They span 33 kJ/mol, or 10% of ωB97M-V's.", "its_parts_kJ_per_mol": {"ωB97M-V electronic energy": 345.7, "spin–orbit shift": 0.0, "PBE0-D3(BJ) zero-point energy": -10.3, "heating to 298 K": 0.7}, "PBE0-D3(BJ)_entropy_at_298_K_J_per_mol_K": 174, "ωB97M-V_Gibbs_energy_at_1_bar_kJ_per_mol": {"298 K": 284, "500 K": 246, "700 K": 209}, "D3(BJ)_dispersion's_part_of_PBE0's_value_kJ_per_mol": 10.5}, "the_broken_bond_in_PBE0-D3(BJ)": {"ligand": "NMe2", "distances_Å": {"Ti–N": 1.898}, "bond_order": 0.97, "relaxed_force_constant_N_per_m": 289, "ligand's_intrinsic_charge_e": -0.38, "ligand's_Bader_charge_e": -0.61, "electronic_energy_to_part_the_unrelaxed_fragments_kJ_per_mol": 348, "their_relaxation_afterwards_kJ_per_mol": {"the rest": -4, "the ligand": -2}}, "ceilings_on_the_rate": {"method": "A rough ceiling, as no path was searched: the equilibrium constant, times the rate at which the two products would rejoin if every collision of hard spheres 5 Å across did so, and at most kT/h. A barrier to rejoining, a change of spin or the need to line up makes the real rate lower, perhaps by powers of ten. It's the forward rate alone, in the high-pressure limit, so a small molecule at a reactor's pressure can be far slower, and a surface far faster. The rates aren't checked against measurements, and an error of 10 kJ/mol changes one 8-fold at 300 °C. The methods share their entropies, whose error can be tenfold too, and isn't in the spread.", "200 °C": {"log10_of_the_rate_per_s": {"ωB97M-V": -17.9, "PBE0-D3(BJ)": -17.6, "r²SCAN-D4": -18.0, "ωB97M(2)": -19.6, "CCSD(T)": -21.3}, "spread_across_methods_in_powers_of_ten": 3.7, "in_ωB97M-V": {"set_by": "the products' parting", "ΔH_kJ_per_mol": 334, "log10_of_the_prefactor_of_exp(−ΔH/RT)_per_s": 19.0}}, "300 °C": {"log10_of_the_rate_per_s": {"ωB97M-V": -11.4, "PBE0-D3(BJ)": -11.1, "r²SCAN-D4": -11.5, "ωB97M(2)": -12.8, "CCSD(T)": -14.2}, "spread_across_methods_in_powers_of_ten": 3.0, "in_ωB97M-V": {"set_by": "the products' parting", "ΔH_kJ_per_mol": 333, "log10_of_the_prefactor_of_exp(−ΔH/RT)_per_s": 19.0}}, "400 °C": {"log10_of_the_rate_per_s": {"ωB97M-V": -6.8, "PBE0-D3(BJ)": -6.6, "r²SCAN-D4": -6.9, "ωB97M(2)": -8.0, "CCSD(T)": -9.2}, "spread_across_methods_in_powers_of_ten": 2.6, "in_ωB97M-V": {"set_by": "the products' parting", "ΔH_kJ_per_mol": 332, "log10_of_the_prefactor_of_exp(−ΔH/RT)_per_s": 18.9}}}, "species": [{"species": "Ti(NMe2)2", "name": "bis(dimethylamido)titanium", "formula": "C4H12N2Ti", "spin": "triplet", "⟨S²⟩_in_ωB97M-V": 2.007, "spins_tried": ["singlet", "triplet"], "electronic_energies_of_other_low_spins_over_this_one_kJ_per_mol": {"broken-symmetry singlet (a mixture of spins, with ⟨S²⟩ = 0.89 in ωB97M-V)": {"ωB97M-V": 25.9, "PBE0-D3(BJ)": 33.0, "r²SCAN-D4": 30.2, "ωB97M(2)": 29.0}}, "starts_relaxed": {"by the learned potential": 66, "by DFT, until clearly higher": 2}, "in_PBE0-D3(BJ)": {"bonds_to_the_centre": [{"ligand": "NMe2", "count": 2, "distances_Å": {"Ti–N": 1.898}, "bond_order": 0.97, "relaxed_force_constant_N_per_m": 289, "ligand's_intrinsic_charge_e": -0.38}], "angles_degrees": {"N–Ti–N": [129]}, "centre's_charge_e": {"intrinsic": 0.75, "Bader": 1.22}, "centre's_intrinsic_spin_population": 2.09, "dipole_moment_D": 0.48, "highest_filled_level_eV": -4.34, "orbital_gap_eV": 3.19, "zero_point_energy_kJ_per_mol": 424.3, "entropy_at_298_K_J_per_mol_K": 429, "strongest_harmonic_infrared_bands_[cm⁻¹,km/mol]": [[596, 119], [970, 228], [1298, 130], [2965, 283], [3002, 361]], "atoms_Å": "Ti 0.000 0.000 0.000; C 0.001 -3.059 0.441; N -0.052 -1.865 -0.347; C -0.181 -2.112 -1.761; H 0.102 -2.811 1.500; H -0.908 -3.667 0.325; H 0.855 -3.696 0.164; H 0.667 -2.681 -2.167; H -0.220 -1.164 -2.322; H -1.103 -2.659 -2.009; C 0.138 2.339 1.451; N 0.150 0.912 1.657; C 0.266 0.533 3.034; H 0.045 2.578 0.379; H 1.063 2.821 1.800; H -0.708 2.828 1.955; H -0.571 0.916 3.637; H 0.273 -0.555 3.128; H 1.193 0.914 3.487"}}, {"species": "Ti(NMe2)", "name": "(dimethylamido)titanium", "formula": "C2H6NTi", "spin": "quartet", "⟨S²⟩_in_ωB97M-V": 3.757, "spins_tried": ["doublet", "quartet"], "electronic_energies_of_other_low_spins_over_this_one_kJ_per_mol": {"broken-symmetry doublet (a mixture of spins, with ⟨S²⟩ = 1.08 in ωB97M-V)": {"ωB97M-V": 11.9, "PBE0-D3(BJ)": 36.6, "r²SCAN-D4": 40.7, "ωB97M(2)": 19.6}}, "starts_relaxed": {"by the learned potential": 34, "by DFT, until clearly higher": 2}, "in_PBE0-D3(BJ)": {"bonds_to_the_centre": [{"ligand": "NMe2", "count": 1, "distances_Å": {"Ti–N": 1.914}, "bond_order": 0.98, "relaxed_force_constant_N_per_m": 294, "ligand's_intrinsic_charge_e": -0.41}], "centre's_charge_e": {"intrinsic": 0.41, "Bader": 0.62}, "centre's_intrinsic_spin_population": 3.05, "dipole_moment_D": 0.29, "highest_filled_level_eV": -4.44, "orbital_gap_eV": 3.04, "zero_point_energy_kJ_per_mol": 211.3, "entropy_at_298_K_J_per_mol_K": 324, "strongest_harmonic_infrared_bands_[cm⁻¹,km/mol]": [[982, 89], [1208, 52], [2961, 242], [2995, 90], [3060, 80]], "atoms_Å": "Ti 0.000 0.000 0.000; C 1.456 2.415 -0.935; N 1.525 1.107 -0.337; C 2.877 0.727 -0.020; H 0.419 2.681 -1.164; H 2.024 2.470 -1.875; H 1.856 3.195 -0.270; H 3.347 1.424 0.689; H 3.517 0.695 -0.915; H 2.902 -0.269 0.434"}}, {"species": "NMe2", "name": "dimethylaminyl radical", "formula": "C2H6N", "smiles": "C[N]C", "spin": "doublet", "⟨S²⟩_in_ωB97M-V": 0.754}], "notes_on_the_results": {"doubts": ["ωB97M-V's reaction energy is 30 kJ/mol below CCSD(T)'s 376 (both electronic), so the main value is unsure.", "The DFT code warned of Ti(NMe2) in CCSD(T) (other roots), so that method's value is less sure."]}, "run_times": ["search over shapes, conformers and spins, with the learned potential OrbMol-v2, 3 runs (9 to 19 atoms): 11 to 138 s each on 4 vCPUs (AMD EPYC).", "PBE0-D3(BJ) relaxations and vibrations, in the DFT code (19 atoms): 852 s on 8 vCPUs (AMD EPYC).", "single points in four functionals, with PBE0's charges and bond orders, in the DFT code, 2 runs (19 atoms): 270 to 394 s each on 8 vCPUs (AMD EPYC).", "PBE0-D3(BJ) relaxations and vibrations, in the DFT code, 2 runs (9 to 10 atoms): 16 to 499 s each on 4 vCPUs (AMD EPYC).", "single points in four functionals, with PBE0's charges and bond orders, in the DFT code, 3 runs (9 to 10 atoms): 31 to 479 s each on 4 vCPUs (AMD EPYC).", "CCSD(T) in a triple-zeta basis, and MP2 in a quadruple-zeta one, in the DFT code, in which at least one calculation stopped for want of memory (19 atoms): 393 s on 16 vCPUs (AMD EPYC).", "CCSD(T) in a triple-zeta basis, and MP2 in a quadruple-zeta one, in the DFT code (19 atoms): 1,712 s on 32 vCPUs (AMD EPYC).", "CCSD(T) in a triple-zeta basis, and MP2 in a quadruple-zeta one, in the DFT code, 2 runs (9 to 10 atoms): 28 to 841 s each on 8 vCPUs (AMD EPYC).", "PBE0-D3(BJ) single points of the two unrelaxed fragments, in the DFT code (10 atoms): 23 s on 4 vCPUs (AMD EPYC)."]}